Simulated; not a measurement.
{"formula": "PbCl3", "space_group": "Pmmn", "property": "band gap", "method": {"name": "HSE06, without phonons or spin–orbit coupling, but for the values that name the coupling", "program": "dft", "known_error": "In our tests HSE06 closed several narrow gaps, of up to 0.3 eV, and an optical one of 0.75 eV. A zero can also be false where the real crystal has a lower symmetry."}, "notes": ["The calculation keeps the crystal's symmetry, so it could miss a gap that needs orbitals or charges to order, or atoms to pair."], "caution": "The crystal's structure or ground state is in some doubt; see the notes after the results.", "values": {"band_gap_eV": 0.0, "band_gap_with_spin_orbit_eV": 0.0}, "structure": {"origin_choice": 2, "cell": {"a": 4.38, "b": 5.304, "c": 9.266}, "sites": [["Pb", "2a", 0.25, 0.25, 0.1795], ["Cl", "2b", 0.25, 0.75, 0.039], ["Cl", "4e", 0.25, 0.0044, 0.6561]], "relaxed_in": "r²SCAN+rVV10", "starting_structure": "a calculated one from the Alexandria database"}, "ground_state": {"method": "r²SCAN+rVV10", "program": "dft", "energy_above_hull_meV_per_atom": 108, "band_gap_eV": 0.0, "band_gap_with_spin_orbit_eV": 0.0, "magnetic_order": "none"}, "notes_on_the_results": {"notes": ["When HSE06 is made self-consistent with spin–orbit coupling, there is still no gap.", "The remaining notes are on the crystal's structure and ground state.", "In our runs, under 1% of the halogen-rich crystals that began from a measured structure were metals without moments. So the real crystal may distort, split its valences or take moments, and have a gap, though HSE06 seldom opened one in such a metal's own structure."]}, "run_times": {"this_property": ["HSE06 single point with band energies (8 atoms, 90 k-points, bands at 10 k-points): 14 s on 16 vCPUs (AMD EPYC).", "r²SCAN+SOC single point with band energies (8 atoms, 120 k-points, with a search for the band edges over many further k-points): 7 s on 16 vCPUs (AMD EPYC).", "HSE06+SOC single point with band energies (8 atoms, 90 k-points, bands at 4 k-points): 3.5 min on 16 vCPUs (Intel Xeon).", "r²SCAN single point, 2 runs (8 atoms): 6 s (48 k-points) and 16 s (392 k-points) on 4 vCPUs (Intel Xeon).", "r²SCAN single point with band energies (8 atoms, 210 k-points, bands at 210 k-points): 10 s on 16 vCPUs (Intel Xeon).", "Together these used 66 vCPU-minutes."]}}